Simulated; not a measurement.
{"formula": "RaTi(AsO4)2", "space_group": "C2/m", "property": "refractive index and optical absorption", "method": {"name": "r²SCAN by independent particles, moved to HSE06's gap, without excitons, local fields, phonons or spin–orbit coupling", "program": "dft", "known_error": "In our tests on 54 crystals with direct gaps over 1.2 eV, it missed the refractive index measured below the gap by 3% on average, while Abbe numbers were about a quarter too high, and absorption near the edge was often only half the measured."}, "notes": ["The onsets share the error of HSE06's gap. In our tests on 35 oxides of early transition metals to which it gave over 4 eV, HSE06's gap was always wider than the measured one, mostly an edge of absorption, by 1.0 eV on average.", "Coordinates of k are in the reciprocal axes of the conventional cell.", "The remaining notes are on the crystal's structure and ground state.", "Nearly all the compounds of Ra from which the hull is built are copies of like elements' compounds, so a missing competing phase is likelier than usual.", "In a wide-gap oxide of Ti, V, Nb, Ta, Mo or W, the gap in r²SCAN is typically 0 to 15% below the measured edge of absorption, by our tests."], "structure": {"cell": {"a": 8.46, "b": 5.445, "c": 8.013, "beta": 94.66}, "sites": [["Ra", "2a", 0, 0, 0], ["Ti", "2c", 0, 0, 0.5], ["As", "4i", 0.3699, 0, 0.7], ["O", "4i", 0.2239, 0, 0.5448], ["O", "4i", 0.3151, 0, 0.8946], ["O", "8j", 0.0148, 0.2483, 0.3228]], "relaxed_in": "r²SCAN", "starting_structure": "a guess, made by putting other elements into another crystal's structure, with its cell estimated from like compounds, by learned potentials and a fit to DFT's volumes"}, "values": {"refractive_index_at_long_wavelengths": 1.83, "electronic_permittivity": 3.34, "refractive_index_at_589_nm": 1.86, "refractive_index_at_589_nm_by_polarisation": {"along b": 1.84, "at 27° from c": 1.86, "at 32° from a": 1.89}, "birefringence_at_long_wavelengths": 0.041, "birefringence_at_589_nm": 0.046, "abbe_number": 31, "onset_of_direct_absorption_at_1_per_μm_eV": 4.82, "onset_above_band_gap_eV": 0.41, "onset_of_direct_absorption_at_10_per_μm_eV": 5.13, "direct_absorption_at_589_nm_per_μm": 0, "efficiency_of_an_ideal_solar_cell_0.5_μm_thick_by_direct_absorption_percent": 0.0}, "ground_state": {"method": "r²SCAN", "program": "dft", "energy_above_hull_meV_per_atom": 0, "magnetic_order": "none"}, "notes_on_the_results": {"notes": ["Every transition is moved up by 1.32 eV, which makes the least direct gap 4.43 eV, as in HSE06. The band gap in HSE06 is 4.41 eV, and without phonons nothing is absorbed between the two.", "The transition across r²SCAN's least direct gap, at the zone-boundary point k = (1, 0, 0), is forbidden or nearly so: its Kane energy 2|p|²/m is under 0.01 eV. No transition at that point up to 3.0 eV higher has a mean Kane energy of 1 eV.", "Direct absorption that is under 1 per μm, but can still matter in a thick piece, begins at the least direct gap of 4.43 eV.", "Some polarisation reaches 1 per μm at 4.71 eV, and at 4.96 eV all of them do, a spread of 0.25 eV. The first polarisation lies at 26° from a and the last at 36° from c, 75° apart.", "Up to 11 eV, the mean ε₂, smoothed by 0.1 eV, has peaks of 4.2 at 5.6 eV and 3.3 at 7.9 eV."]}, "run_times": {"this_property": ["HSE06 single point with band energies (12 atoms, 30 k-points, bands at 5 k-points): 13 s on 16 vCPUs (Intel Xeon).", "r²SCAN single point with independent-particle optics, 2 runs (12 atoms, 96 k-points): 30 s (1 k-point for the optics, 30 empty bands) and 6.7 min (49 empty bands, k·p interpolation between the k-points) on 4 vCPUs (Intel Xeon).", "Together these used 32 vCPU-minutes."]}}